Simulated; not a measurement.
{"formula": "Cu6OF11", "space_group": "P1", "property": "spontaneous polarisation and its reversal", "method": {"name": "r²SCAN, with a search for a non-polar structure from which the Berry phase could be followed, at 0 K", "program": "The DFT code, with our own scripts for that search", "known_error": "The error of these figures isn't known, since our tests against measurement counted no such run."}, "notes": ["Of four far references that were found, DFT was given only the one that a learned potential, PET-OMat, chose after relaxing each itself. No value here is the potential's.", "References were sought only in the cell of the crystal's magnetic order. An antipolar order that needs a larger cell wasn't tried, and could lie far lower, even below the crystal.", "The search can miss a real ferroelectric, as in our tests it did NaNO₂, which reverses by turning its groups.", "The remaining notes are on the crystal's structure and ground state.", "r²SCAN can choose the wrong magnetic order, or give one to a crystal that really has none."], "caution": "Some of these results are doubtful; see the notes after them.", "structure": {"cell": {"a": 5.538, "b": 5.896, "c": 6.949, "alpha": 76.39, "beta": 72.77, "gamma": 69.45}, "sites": [["Cu", "1a", 0, 0, 0], ["Cu", "1a", 0.0057, 0.0065, 0.5204], ["Cu", "1a", 0.3135, 0.3122, 0.6797], ["Cu", "1a", 0.3307, 0.3353, 0.1787], ["Cu", "1a", 0.6593, 0.6623, 0.8432], ["Cu", "1a", 0.6645, 0.668, 0.3471], ["O", "1a", 0.1118, 0.0803, 0.7198], ["F", "1a", 0.0163, 0.6051, 0.6823], ["F", "1a", 0.2363, 0.2649, 0.967], ["F", "1a", 0.3085, 0.7146, 0.0091], ["F", "1a", 0.3614, 0.9485, 0.3511], ["F", "1a", 0.4238, 0.4008, 0.3946], ["F", "1a", 0.5566, 0.5715, 0.6385], ["F", "1a", 0.6448, 0.0518, 0.6745], ["F", "1a", 0.6865, 0.2793, 0.0229], ["F", "1a", 0.7583, 0.7442, 0.0536], ["F", "1a", 0.9114, 0.927, 0.3027], ["F", "1a", 0.9723, 0.392, 0.3345]], "relaxed_in": "r²SCAN", "starting_structure": "a calculated one from the Materials Project"}, "values": {"spontaneous_polarisation_μC_per_cm2": null, "switching_barrier_upper_bound_meV_per_atom": null, "polar_well_depth_upper_bound_meV_per_atom": null, "ideal_switching_field_upper_bound_MV_per_cm": null}, "ground_state": {"method": "r²SCAN", "program": "dft", "energy_above_hull_meV_per_atom": 42, "magnetic_order": "antiferromagnetic"}, "notes_on_the_results": {"notes": ["This run failed a check, so its figures are only in these notes, as calculated, and aren't given as values. The non-polar structure that was found is so distant that, without a firm path to it, it says little of the polar well.", "No polarisation or barrier is given. The reference is a non-polar structure halfway to the reversed crystal, but its moments aren't the crystal's. Each atom is taken straight to a nearby place of its kind in the reversed copy, so routes on which a group turns far, and most on which layers slide, aren't tried.", "Relaxed with its symmetry held, the reference has space group P-1, and came out 126 meV per atom above the crystal.", "With its own axes and origin, it has a = 5.506 Å, b = 6.44 Å, c = 6.551 Å, alpha = 79.31°, beta = 76.99° and gamma = 71.42°, with Cu at 1a (0, 0, 0), Cu at 1b (0, 0, 0.5), Cu at 2i (0.2736, 0.4588, 0.2862), Cu at 2i (0.3693, 0.2387, 0.8097), O at 1d (0.5, 0, 0), F at 1e (0.5, 0.5, 0), F at 2i (0.0151, 0.2922, 0.9477), F at 2i (0.1874, 0.9565, 0.7189), F at 2i (0.2181, 0.1821, 0.3158), F at 2i (0.2256, 0.4318, 0.5893) and F at 2i (0.2892, 0.7428, 0.3143).", "The search found only far references, which take a large shear, or a shift of over 1.2 Å for some atom or 0.56 Å as a root mean square. A real crystal may well not switch by so long a route.", "The remaining notes are on the crystal's structure and ground state.", "Against the structure on which the magnetic orders were first compared, the lowest one's relaxation shifts atoms by up to 0.15 Å.", "Without a U, the gap in r²SCAN of a compound with moments on an open d shell can be several times too narrow."]}, "run_times": {"this_property": ["The learned potential PET-OMat, screening of polarisation-switching paths (36 atoms, 4 paths): 61 s on 4 vCPUs (AMD EPYC).", "r²SCAN relaxation, 3 runs (36 atoms, spin-polarised): from 21 s (50 k-points, 2 steps) to 4.9 min (60 k-points, 12 steps) on 16 vCPUs, summing to 7.6 min.", "r²SCAN single point (36 atoms, 105 k-points, spin-polarised): 66 s on 16 vCPUs (Intel Xeon).", "r²SCAN single point with band energies, 2 runs (36 atoms, 105 k-points, spin-polarised): 50 s (bands at 45 k-points) and 64 s (bands at 108 k-points) on 16 vCPUs (AMD EPYC).", "Together these used 2.9 vCPU-hours."]}}